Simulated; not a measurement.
{"material": "amorphous SrTiO₃", "defect": "interstitial Li", "method": "These results are calculated by density functional theory, in the hybrid HSE06 unless a key names another functional. The film is modelled by 6 periodic cells, with no surface, which were chosen from 8 for a low energy and a wide gap. First the learned potential PET-MAD-S 1.6 quenched them from the melt at about 60 K/ps, with springs to keep hot anions from pairing. r²SCAN then aged each by keeping whichever of over 100 local disturbances lowered it, and r²SCAN+rVV10 relaxed it to zero stress. Plain r²SCAN then relaxed its atoms once more. Each site is a random hollow of a cell. The film only relaxes about the defect, and isn't melted or annealed with it, so an impurity that was there during growth may be bonded otherwise. The search can move the defect by a bond or more, and to another place at each charge. Our plane-wave PAW DFT code relaxed each charge at fixed volume and spin, first in r²SCAN (500 eV) from distorted starts and from the neighbouring charges' structures, and then in HSE06 (450 eV) from the best of those, at Γ. Spin–orbit coupling and zero-point motion are left out. Charged cells have Kumagai and Oba's correction, and vertical levels that of Gake et al., both in our own code, with the film's dielectric constants from perturbation theory in r²SCAN, at Γ in one to three of its cells.", "known_error": "In our tests, mostly on vacancies, H and main-group guests in oxides and nitrides, a site's thermodynamic level in HSE06 moved by 0.05 eV in VASP at the same structures (root mean square), by 0.2 in a cell four times as large, and by 0.2 with 60% more starts, which moved a mean of six sites by 0.1. Most hardly moved, and a few by 1 eV or more. Those starts moved HSE06's vertical levels by 0.4 eV, and formation energies in both HSE06 and r²SCAN by 0.2, apart from two sites in Si₃N₄. Where we compared them, HSE06's gaps of such cells lay from about 1.5 eV under measured ones (SiO₂ and AlN) to about 1 over (Nb₂O₅), so whether a level near an edge is in a real film's gap isn't settled.", "check_against_measurements": "In HSE06, eleven vertical levels in amorphous oxides were 0.9 eV from measured absorption, photoemission and detrapping energies (root mean square), which misses our bar of 0.6, though an absorption also has the attraction that these leave out. The error in a change was 1.2 eV, against 2.1 for predicting none. HSE06's thermodynamic levels in two silicate glasses failed against redox potentials in melts: under 80% of pairs were in order, and changes were worse than predicting none. A melt compensates each charge and these cells don't, and the errors follow the defect's charge, by about 1 eV for each unit.", "definitions": "A level is the Fermi level at which two relaxed charges are equal in energy, whatever barrier lies between them. A vertical level keeps the atoms of its first charge, and has no attraction between electron and hole. Each method's edges are its own highest filled and lowest empty levels of the same cell with nothing added. They can be tail states, and they and the film's own traps can lie on the miscoordinated atoms that a fast quench leaves. U is the level at which a charge gains an electron less that at which it loses one. It is given only at sites where every carrier is on or beside the defect, and the spin on the Li changes in both steps with no bond between anions made or broken, so its mean needn't be the difference of the mean levels. A carrier counts as spread if under about half of it lies in a sphere of 15 atoms' volume. So small a cell can't hold a shallow, hydrogen-like state. A state with no unpaired electron is spin-restricted. Each method has its own state of each charge, which is the lowest that it found, except that one with a spread carrier has to be 0.7 eV lower to count, and one with a carrier trapped elsewhere 0.5 eV. Charges that weren't tried can be lower, as the film itself can trap further carriers. A bond is any contact within 0.45 Å of the covalent radii's sum that no third atom bridges at over 80°. Formation energies have the Fermi level at the method's own valence edge, and exchange atoms with bcc Li. They leave out what the glass itself gained, where undoing the defect shows a gain. If the Li held all the change, its formal valence would be the charge. An atom's spin or share is that in its Voronoi cell.", "charges_tried": ["+1", "0"], "site": "3 of 6", "place_angstrom": [4.15, 10.29, 4.17], "the_host_cells_atoms_by_number_of_bonds_in_r2scan": {"O": {"3": 5, "4": 50, "5": 7, "6": 1}, "Sr": {"6": 7, "7": 8, "8": 5, "9": 1}, "Ti": {"4": 3, "5": 11, "6": 7}}, "structure_before_relaxing_made_from_the_r2scan_host": {"lattice_angstrom": [[11.276, 0.061, 0.362], [0.058, 11.04, -0.125], [0.376, -0.13, 12.025]], "positions_angstrom": {"O1": [2.14, 9.88, 2.9], "O2": [3.63, 4.56, 11.23], "O3": [3.22, 4.97, 8.41], "O4": [2.1, 11.0, 0.43], "O5": [11.29, 9.67, 11.74], "O6": [5.73, 1.64, 10.66], "O7": [7.1, 1.14, 0.83], "O8": [6.98, 6.11, 3.68], "O9": [2.59, 9.4, 5.46], "O10": [4.28, 10.55, 9.58], "O11": [4.63, 5.08, 3.17], "O12": [5.54, 3.71, 0.81], "O13": [1.53, 6.75, 10.02], "O14": [5.35, 9.68, 12.7], "O15": [8.97, 7.04, 8.96], "O16": [0.37, 9.31, 8.55], "O17": [8.07, 4.92, 1.52], "O18": [10.39, 0.98, 8.86], "O19": [9.94, 7.05, 2.75], "O20": [-0.15, 11.78, 5.2], "O21": [0.63, 2.52, 0.6], "O22": [6.67, 8.73, 8.62], "O23": [0.37, 2.01, 3.26], "O24": [2.42, 8.28, 0.55], "O25": [10.29, 5.78, 11.93], "O26": [4.2, 2.72, 5.02], "O27": [6.93, 2.51, 6.36], "O28": [7.71, 4.92, 7.4], "O29": [10.54, 0.25, 1.98], "O30": [6.43, 3.23, 3.22], "O31": [10.13, 1.13, 11.49], "O32": [0.64, 5.27, 1.4], "O33": [10.93, 3.56, 9.68], "O34": [10.04, 6.41, 5.45], "O35": [6.11, 11.62, 7.82], "O36": [1.06, 6.45, 7.1], "O37": [7.2, 9.19, 2.48], "O38": [3.29, 2.39, 9.82], "O39": [5.06, 2.98, 8.04], "O40": [6.09, 7.84, 5.69], "O41": [0.86, 4.46, 4.18], "O42": [3.58, 0.94, 7.33], "O43": [8.44, 3.21, 11.34], "O44": [5.76, 6.49, 1.13], "O45": [10.09, 4.33, 3.09], "O46": [8.73, 1.11, 3.95], "O47": [5.36, 5.22, 5.94], "O48": [4.18, 8.35, 2.67], "O49": [6.08, 4.64, 9.6], "O50": [1.18, 0.4, 10.26], "O51": [10.3, 9.67, 4.11], "O52": [8.26, 2.51, 8.84], "O53": [4.23, 1.44, 2.59], "O54": [9.02, 9.31, 6.89], "O55": [5.28, 0.24, 5.3], "O56": [1.52, 2.73, 6.12], "O57": [1.11, 7.37, 3.73], "O58": [2.7, 3.57, 2.29], "O59": [9.91, 3.28, 6.23], "O60": [3.58, 7.83, 8.31], "O61": [3.52, 6.88, 4.87], "O62": [9.04, 9.82, 9.95], "O63": [7.53, 8.25, 11.92], "Sr64": [7.97, 4.18, 5.0], "Sr65": [3.69, 2.02, 12.33], "Sr66": [10.15, 5.21, 7.72], "Sr67": [8.67, 10.24, 0.58], "Sr68": [9.08, 2.47, 1.73], "Sr69": [6.44, 10.2, 10.55], "Sr70": [2.88, 4.71, 5.82], "Sr71": [5.87, 6.55, 7.92], "Sr72": [1.45, 1.84, 8.29], "Sr73": [8.78, 0.91, 6.92], "Sr74": [6.44, 11.49, 3.05], "Sr75": [0.22, 8.78, 1.76], "Sr76": [10.63, 7.65, 10.56], "Sr77": [1.16, 4.5, 11.0], "Sr78": [7.72, 5.71, 11.25], "Sr79": [2.66, 0.68, 4.68], "Sr80": [0.17, 8.72, 6.07], "Sr81": [8.3, 8.18, 4.55], "Sr82": [3.26, 5.99, 1.32], "Sr83": [2.47, 9.2, 10.27], "Sr84": [4.75, 9.56, 6.96], "Ti85": [6.33, 5.07, 2.27], "Ti86": [11.11, 6.03, 4.12], "Ti87": [11.38, 2.72, 5.44], "Ti88": [0.38, 0.63, 0.08], "Ti89": [5.36, 6.47, 4.74], "Ti90": [2.29, 6.6, 8.41], "Ti91": [4.55, 3.09, 3.28], "Ti92": [6.87, 2.4, 11.86], "Ti93": [0.91, 3.57, 2.28], "Ti94": [6.06, 8.39, 1.34], "Ti95": [9.81, 5.61, 1.68], "Ti96": [2.75, 8.32, 4.05], "Ti97": [10.36, 0.39, 3.93], "Ti98": [4.26, 4.02, 9.63], "Ti99": [9.67, 2.36, 10.08], "Ti100": [4.56, 1.1, 8.98], "Ti101": [6.92, 3.5, 8.09], "Ti102": [8.45, 8.73, 8.5], "Ti103": [3.23, 9.59, 1.41], "Ti104": [5.26, 1.64, 6.4], "Ti105": [10.87, 10.64, 9.9], "Li106": [4.15, 10.29, 4.17]}}, "gap_in_hse06_ev": 4.63, "gap_in_r2scan_ev": 3.29, "levels": [{"charges": "+1/0", "above_valence_edge_in_hse06_ev": 3.65, "below_conduction_edge_in_hse06_ev": 0.98, "above_valence_edge_in_r2scan_ev": 3.05, "notes_on_hse06": ["Here a carrier lies mainly on the film's atoms beyond the defect's first neighbours at charge 0, in a trap that the film has anyway or that the defect made."]}], "states_in_hse06": [{"charge": "+1", "unpaired_electrons": 0, "lowest_of_the_charges_tried_at_fermi_levels": "below 3.65 eV", "formation_energy_in_r2scan_ev": -3.93, "correction_included_in_hse06_ev": 0.13, "bonds_of_the_added_Li": "O at 1.92, O at 1.96, O at 2.05, O at 2.10 Å", "unpaired_electrons_tried_in_either_method": [0], "starts": {"HSE06": 1, "r²SCAN": 6}, "largest_force_ev_per_angstrom": 0.03, "relaxed_positions_of_atoms_that_moved_over_0.15_angstrom": {"O12": [5.62, 3.79, 0.71], "O14": [5.25, 9.57, 12.63], "O37": [6.95, 9.29, 2.69], "O40": [5.9, 7.98, 5.46], "O46": [8.78, 1.32, 3.87], "O47": [5.24, 5.32, 5.96], "O48": [4.19, 8.6, 2.87], "O51": [10.1, 9.77, 4.02], "O57": [0.99, 7.44, 3.81], "O61": [3.39, 6.81, 4.73], "O63": [7.6, 8.32, 12.06], "Sr68": [9.15, 2.53, 1.6], "Sr74": [6.55, 11.77, 3.04], "Sr84": [4.66, 9.55, 7.09], "Li106": [5.51, 9.31, 4.14]}}, {"charge": "0", "unpaired_electrons": 1, "carriers": "some trapped elsewhere in the film", "lowest_of_the_charges_tried_at_fermi_levels": "above 3.65 eV", "formation_energy_in_r2scan_ev": -0.88, "bonds_of_the_added_Li": "O at 1.92, O at 1.94, O at 2.05, O at 2.11 Å", "atoms_with_most_spin": [{"atom": "Ti88", "spin": 0.86, "from_the_added_atom_angstrom": 7.1, "bonds": "O at 1.92, O at 1.97, O at 2.09, O at 2.13, O at 2.16, O at 2.22 Å"}], "unpaired_electrons_tried_in_either_method": [1], "starts": {"HSE06": 2, "r²SCAN": 13}, "largest_force_ev_per_angstrom": 0.025, "relaxed_positions_of_atoms_that_moved_over_0.15_angstrom": {"O4": [2.29, 10.96, 0.42], "O12": [5.63, 3.79, 0.72], "O14": [5.31, 9.54, 12.64], "O21": [0.64, 2.67, 0.64], "O37": [6.99, 9.3, 2.71], "O40": [5.92, 7.98, 5.48], "O46": [8.79, 1.32, 3.91], "O48": [4.25, 8.55, 2.9], "O51": [10.15, 9.76, 4.06], "O61": [3.4, 6.81, 4.77], "O63": [7.63, 8.29, 12.09], "Sr68": [9.17, 2.53, 1.61], "Sr74": [6.56, 11.77, 3.06], "Sr84": [4.66, 9.56, 7.09], "Li106": [5.53, 9.3, 4.15]}}]}